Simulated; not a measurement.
{"formula": "Rb2Ag2HfTe4", "space_group": "C222", "property": "orbital make-up of the electronic states", "method": {"name": "r²SCAN+rVV10, with Löwdin's projections of the states", "program": "our DFT code", "known_error": "In our tests on 61 crystals, our DFT code and VASP agreed within 0.05 eV on a centre and 1 point on a share nine times in ten, but another choice of orbitals often changes a share by 10 to 60% of itself, and typically moves a centre by 0.1 eV, or by 0.3 for an early metal's d and 0.7 for a metal's p."}, "notes": ["Our DFT code projects the states on free atoms' orbitals, made orthogonal by Löwdin's method, and our own script averages over energy, so counts and shares are approximate.", "A shell's centre is the mean energy of the middle 80% of its filled states, over all its element's atoms, and its marks are the means around their 10% and 90% points. Its count includes its share of the bonds, so a formally empty shell has one too.", "Energies are from the valence-band top, and states are counted down to −12 eV, or −17 for Rb 4p, Hf 5d, Te 5s and Te 5p. A shell may have gaps between its marks, so its centre is a mean and needn't be a level. Weight in a distant band can pull a mark far out, and the centre too.", "The shares of the highest filled and the lowest empty state are means over any states that are degenerate with them. Those within 0.3 eV can differ, since a flatter band nearby can outweigh that state.", "The rest of the states lies in shells that aren't named, such as most elements' outer s, or in no orbital, as between the atoms. Most metals' empty p shells aren't projected on, so their neighbours' counts and shares take in part of that weight.", "These states are calculated without spin–orbit coupling, which would split Hf 5d, Rb 4p and Te 5p.", "The remaining notes are on the crystal's structure and ground state.", "r²SCAN+rVV10 puts Cu's and Ag's filled d levels too high, so such a compound's gap is typically 0.6 to 1.1 eV too narrow, and can close."], "values": {"filled_shells": {"Rb 4p": {"electrons_per_atom": 6.0, "centre_eV": -11.52, "lower_mark_eV": -11.7, "upper_mark_eV": -11.2}, "Ag 4d": {"electrons_per_atom": 9.9, "centre_eV": -4.08, "lower_mark_eV": -4.6, "upper_mark_eV": -2.4}, "Hf 5d": {"electrons_per_atom": 3.0, "centre_eV": null, "lower_mark_eV": null, "upper_mark_eV": -1.0}, "Te 5s": {"electrons_per_atom": 1.8, "centre_eV": -10.71, "lower_mark_eV": -11.4, "upper_mark_eV": -8.4}, "Te 5p": {"electrons_per_atom": 4.7, "centre_eV": -2.14, "lower_mark_eV": -4.3, "upper_mark_eV": -0.6}}, "shares_within_0.3_eV_of_the_valence_band_top_percent": {"Te 5p": 84, "Ag 4d": 11, "Hf 5d": 2, "the rest": 3}, "shares_within_0.3_eV_of_the_conduction_band_bottom_percent": {"Hf 5d": 56, "Te 5p": 15, "Te 5s": 2, "Ag 4d": 1, "the rest": 26}, "shares_of_the_highest_filled_state_percent": {"Te 5p": 90, "Ag 4d": 8, "the rest": 2}, "shares_of_the_lowest_empty_state_percent": {"Hf 5d": 57, "Te 5p": 13, "Ag 4d": 1, "the rest": 29}}, "structure": {"cell": {"a": 6.461, "b": 14.797, "c": 6.446}, "sites": [["Rb", "4k", 0.25, 0.25, 0.2566], ["Ag", "2a", 0, 0, 0], ["Ag", "2c", 0.5, 0, 0.5], ["Hf", "2b", 0, 0.5, 0], ["Te", "8l", 0.2414, 0.3896, 0.7592]], "relaxed_in": "r²SCAN+rVV10", "starting_structure": "a calculated one, made by putting other elements into a structure from the Materials Project or the Crystallography Open Database and relaxing it with the learned potential PET-OMat"}, "ground_state": {"method": "r²SCAN+rVV10", "program": "our DFT code", "energy_above_hull_meV_per_atom": 0, "magnetic_order": "none"}, "notes_on_the_results": {"notes": ["Part of Hf 5d lies far down, among the s bands, which pull its lower mark down to −7.4 eV, and can pull its centre too, which comes out at −2.25 eV, so neither is given as a value.", "The highest energy at which Rb 4p holds most of the states is −11.39 eV, and the next band begins 0.05 eV above that."]}, "run_times": {"this_property": ["Our DFT code, r²SCAN+rVV10 single point with density of states (9 atoms, 100 k-points, 900-point k-mesh for the density of states): 59 s on 16 vCPUs (AMD EPYC)."]}}